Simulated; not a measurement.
{"formula": "Y3Au2Al4", "space_group": "C2/m", "property": "Bader charges", "method": {"name": "r²SCAN, with Bader's analysis of the density", "program": "our DFT code", "known_error": "In our tests on over 100 crystals, our DFT code's and VASP's mean charges of an element differed by 0.01 e in the median, and by about 0.3 e at most, in perchlorates, where our DFT code's match a calculation with all the electrons."}, "notes": ["Sites are numbered by element in the order of the structure's list, and are given only where an element's atoms differ by 0.05 e or more.", "A Bader charge is not an oxidation state: in a salt it's usually smaller, and in an alloy it also counts how the atoms share the space.", "Our own script averages the atoms' charges, and gives any maximum of the density on a bond between two like atoms of a non-metal or metalloid to those atoms.", "Electrons between the atoms, as in an electride, count as an atom's unless the density has a maximum there.", "The values leave out spin–orbit coupling."], "structure": {"cell": {"a": 10.702, "b": 4.514, "c": 8.556, "beta": 112.43}, "sites": [["Y", "2a", 0, 0, 0], ["Y", "4i", 0.3248, 0, 0.3464], ["Au", "4i", 0.4013, 0, 0.7299], ["Al", "4i", 0.026, 0, 0.3612], ["Al", "4i", 0.2649, 0, 0.9257]], "relaxed_in": "r²SCAN", "starting_structure": "a calculated one from the Alexandria database"}, "values": {"mean_charges_e": {"Y": 1.65, "Au": -2.66, "Al": 0.09}, "charges_of_unlike_sites_e": {"Al1": 0.32, "Al2": -0.13}, "mean_basin_volumes_Å3": {"Y": 16.0, "Au": 34.4, "Al": 18.6}}, "ground_state": {"method": "r²SCAN", "program": "our DFT code", "energy_above_hull_meV_per_atom": 35, "magnetic_order": "none"}, "run_times": {"this_property": ["Our DFT code, r²SCAN single point with Bader charges (9 atoms, 480 k-points): 11 s on 16 vCPUs (AMD EPYC)."]}}